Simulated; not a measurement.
{"formula": "Na6CoSe4", "space_group": "P6_3mc", "property": "magnetic ground state among collinear orders", "method": {"name": "r²SCAN", "program": "dft", "known_error": "On insulators without a U in our tests, it told rightly whether a magnet has a net moment or is an antiferromagnet in 124 of 135, missed measured ordered moments by 0.4 μB on average, and gave an order to 9 of 22 that really have none. Its competing phases and elements may have used any of our builds. Put on one zero, their energies agreed within 0.13 meV per atom in nine of ten, but about one magnetic run in fifty ended in another state."}, "notes": ["The moments are spins alone, and a site's is that within a sphere whose radius is about 0.4 of its atom's shortest bond.", "A label such as Se1 counts that element's sites, in the structure's order."], "caution": "Some of these results are doubtful; see the notes after them.", "structure": {"cell": {"a": 9.256, "c": 7.134}, "sites": [["Na", "6c", 0.1482, 0.8518, 0], ["Na", "6c", 0.471, 0.529, 0.3265], ["Co", "2b", "1/3", "2/3", 0.71], ["Se", "2b", "1/3", "2/3", 0.0527], ["Se", "6c", 0.1884, 0.8116, 0.6021]], "relaxed_in": "r²SCAN", "starting_structure": "a calculated one from the Materials Project"}, "values": {"magnetic_order": "antiferromagnetic", "kind_of_order_is_decided_in_this_method": true, "net_moment_μB_per_formula_unit": 0.0, "site_moments_μB": {"Co": [2.38, -2.38], "Se1": [0.05, -0.05], "Se2": [0.05, -0.05]}, "list_of_orders": [{"order": "spins opposed in 2/3 of the Co–Co pairs at 6.42 Å", "energy_meV_per_magnetic_atom": -4.9}, {"order": "the ground state's order (spins opposed in all of the Co–Co pairs at 6.42 Å)", "energy_meV_per_magnetic_atom": -4.3}, {"order": "spins opposed in 1/3 of the Co–Co pairs at 6.42 Å", "energy_meV_per_magnetic_atom": -3.5}, {"order": "spins opposed in half of the Co–Co pairs at 6.42 Å", "energy_meV_per_magnetic_atom": -3.0}, {"order": "parallel spins", "energy_meV_per_magnetic_atom": 0}]}, "ground_state": {"method": "r²SCAN", "program": "dft", "energy_above_hull_meV_per_atom": 0}, "notes_on_the_results": {"notes": ["By their coarse meshes of k-points, the list's energies can be several meV off.", "With no atom moved, an order that alternates from cell to cell lies 0.6 meV per Co lower than the order that the search found.", "Spins are opposed in all of the Co–Co pairs at 6.42 Å and in none at 7.13 Å. The spins form alternating (001) layers, 3.6 Å apart. With its spins parallel, the net moment is 3.00 μB per formula unit, which counts the spin outside the spheres too.", "No state is clearly lower than this one, of those found from six collinear starts. The list's distances and energies, per Co, are from rougher runs with fewer k-points, on the structure relaxed from parallel spins. With the full k-points, and relaxed only where that promised a gain, this state lies 4.3 meV per Co below parallel spins. Relaxing this order promised next to no gain, so its structure is the one to which the parallel start relaxed. The list leaves out the state without moments, which lies at +2093.", "Without a U, the gap in r²SCAN of a compound with moments on an open d shell can be several times too narrow."]}}